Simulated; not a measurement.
{"film": "amorphous SiBCN with 8% H", "guest": "Hf", "charge": "0", "method": "Plane-wave PAW DFT in our DFT code, at Γ, in fixed periodic cells with one added atom of the guest. Many starts were proposed by a learned potential, and r²SCAN found every structure here, with a cutoff of 330 eV, coarse grids and a held total spin. Energies are single points at those structures, with a free spin and the program's search for lower electronic states, in r²SCAN, r²SCAN+rVV10 and PBEsol at 570 eV, and in HSE06 and DD-PBE0 at 510 eV. (The cutoffs are smooth, and the program's warnings quote their upper ends, 10% higher.) Another method may prefer another site, spin or path than r²SCAN's. DD-PBE0 is PBE0 with 1/ε∞ of exact exchange, here 0.27. A full shell with a wide gap was tested for a magnetic state only in r²SCAN. There is no spin–orbit coupling, and no thermal or zero-point term. A cell's highest filled and lowest empty Kohn–Sham levels are given where they lie at the guest, shifted for its images, which can put them outside the gap.", "cells": "The film is modelled by 5 periodic cells, with no surface, which were chosen from 12 for a low energy and a wide gap. Each was built from chosen groups, with no dangling bond, by Wooten, Winer and Weaire's bond switching on our own rough springs, at a chosen 2.3 g/cm³, so its chemistry is assumed, and a deposited film has more defects. The learned potential PET-MAD-S 1.6 then relaxed each, with or without a brief anneal, and kept whichever of 20 or more local disturbances lowered it, and r²SCAN+rVV10 relaxed it to zero stress. This record uses 3 of them. Once relaxed, the first has a threefold Si, a twofold B and two threefold C, and the second a twofold N.", "check_against_measurements": "This film and charge haven't been checked. In the method's main check, which it missed, singly charged ions' barriers in SiO₂ and As₂Se₃ were about a quarter too low. Six looser comparisons were from 56% too low to 31% too high, and four disputed or doubtful measurements were missed by factors of 2 to 9.", "known_errors": "Cells' barriers scatter by a median 21% of their mean. A missed chain leaves a barrier too high, and a missed site too low. Searched twice as hard from another seed, 11 barriers under 2.8 eV moved by a mean of 7% (37% at worst). Higher ones are usually too high: 11 moved by a mean of 12% (39% at worst), mostly downwards. The RPA, at r²SCAN's structures, differed from 113 full shells' barriers by a mean of 4%, and VASP's r²SCAN from 14 barriers by 1%. In cells four times as large, 9 barriers at charge +1 moved by a mean of 1.4%, and 3 other saddles weren't found again. Real films have rarer and deeper traps, and other defects, than a few small cells do.", "film_alone": {"atoms_in_a_cell": {"Si": 28, "B": 24, "N": 54, "C": 8, "H": 10}, "density_g_per_cm3": 2.4, "r²SCAN_permittivity_at_Γ_as_a_median_of_three_cells": {"static": 6.78, "optical": 3.76}, "gap_at_Γ_eV": {"r²SCAN": 2.57, "r²SCAN+rVV10": 2.55, "PBEsol": 2.1, "HSE06": 3.32, "DD-PBE0": 4.23}, "flaws_summed_over_these_cells": {"Si with 3 bonds": 1, "Si with 5 bonds": 1, "B with 2 bonds": 1, "N with 4 bonds": 4, "C with 3 bonds": 2, "N with 2 bonds": 1, "B with 4 bonds": 2}}, "definitions": "A cell's barrier is the highest top on the lowest chain of hops found that takes the guest from its lowest site to a site at least 10 Å away, and counts from the lowest site. The search, in r²SCAN, pulled the guest from the low sites in many directions, ran elastic bands between some of them, converged the saddles that mattered, and relaxed to both sides of each. The other methods were run only at the first site and r²SCAN's one or two highest tops, so they can miss their own highest. It's that atom's own barrier, with no field and no other defect. The charge is the whole cell's, and the barrier has no correction for its images. The film's strain energy is that of its atoms as they stand, with the guest taken away, over the untouched film. Its lasting change compares the last site with the first, each emptied and relaxed. Two of the film's atoms count as bonded up to 0.33 Å over their covalent radii's sum, unless both are Si, Ge, B or P and they share two or more N, O or C neighbours. A bond is listed as broken or made only if their distance also changes by over 0.5 Å, and a metal's contacts with metals, Si or Ge aren't listed.", "this_charge's_mean_energy_over_the_stablest_at_mid-gap_eV": {"r²SCAN": 0.0, "HSE06": 0.0}, "mean_barrier_eV": {"r²SCAN": 5.31, "r²SCAN+rVV10": 5.3, "PBEsol": 4.74, "HSE06": 5.13, "DD-PBE0": 5.18}, "methods_spread_percent_of_r²SCAN's": 11, "methods_agree_on_the_cells'_order": true, "rates": {"about": "log₁₀ of the rate a second of such a move, from each method's mean barrier, with an assumed prefactor of 10¹³ a second, no field, and the film and the charge unchanged. An error of 0.2 eV is 1.5 powers of ten at 400 °C.", "100 °C": {"r²SCAN": -58.7, "r²SCAN+rVV10": -58.6, "PBEsol": -51.0, "HSE06": -56.3, "DD-PBE0": -57.0, "r²SCAN's_slowest_and_fastest_cells": [-65.2, -48.3]}, "400 °C": {"r²SCAN": -26.8, "r²SCAN+rVV10": -26.7, "PBEsol": -22.5, "HSE06": -25.4, "DD-PBE0": -25.8, "r²SCAN's_slowest_and_fastest_cells": [-30.3, -21.0]}}, "by_cell": {"cell 1": {"search": "7 paths that a learned potential proposed, 455 pulls (190 of them drawing together atoms of the film that had lost a bond) and 19 bands met 276 sites and 55 converged saddles, in 30,821 force calls, of which the last 7,605 gained little or nothing.", "barrier_eV": {"r²SCAN": 5.6, "r²SCAN+rVV10": 5.53, "PBEsol": 4.84, "HSE06": 5.37, "DD-PBE0": 5.43}, "r²SCAN": {"lowest_site": {"film's_bonds_changed": {"broken": {"Si–N": 4, "B–C": 1, "N–H": 1}, "made": {"Si–C": 1, "Si–N": 1, "Si–H": 1, "B–N": 1}}, "neighbours_Å": "H 1.88, N 2.11, N 2.11, N 2.14, N 2.18, N 2.33", "cell's_moment_μB": 0, "film's_strain_energy_eV": 8.55, "atoms_within_3.6_Å_of_the_guest_xyz": "H -1.33 -1.33 0.03; N 1.83 -0.44 -0.95; N 0.45 -1.53 1.39; N 0.01 1.16 -1.80; N 0.77 1.62 1.24; N -1.87 1.33 0.42; H 0.97 1.17 2.13; Si 1.71 0.91 -2.01; Si -2.18 -1.31 -1.20; Si -1.08 0.24 -2.60; Si -0.87 2.46 1.30; B -0.45 -2.57 1.68; Si 2.35 2.26 0.57; Si 1.99 -1.67 2.07; N 2.38 2.25 -1.12; N -1.03 -3.27 0.55; Si 3.38 -1.01 -0.60"}, "highest_top": {"distance_from_the_lowest_site_Å": 5.0, "film's_bonds_changed_since_then": {"broken": {"Si–Si": 1, "Si–N": 2, "Si–C": 1, "Si–H": 1}, "made": {"Si–N": 4, "B–N": 1, "B–H": 1}}, "neighbours_Å": "N 1.99, N 2.25, C 2.25, B 2.33, N 2.34, B 2.43, N 2.45, N 2.47", "guest's_Bader_charge_e": 2.28, "cell's_moment_μB": 0, "lowest_empty_level": {"over_the_film's_valence_edge_eV": 1.91, "share_on_the_guest": 0.43}, "film's_strain_energy_eV": 7.54, "atoms_within_3.6_Å_of_the_guest_xyz": "N 1.40 -0.70 1.24; N -0.07 2.17 -0.59; C -2.02 0.91 0.42; B -1.49 1.55 -0.90; N 1.07 0.52 -2.02; B 1.14 1.76 -1.22; N -0.07 -2.44 -0.22; N -1.05 -1.10 1.94; Si 0.31 -2.01 1.57; Si -2.55 -0.75 1.16; B 2.62 -1.23 0.77; N -1.55 1.26 -2.30; Si -1.60 1.93 1.97; N 2.47 1.90 -0.71; Si 2.80 0.37 -1.53; C 2.80 -1.40 -0.80; Si 1.37 -2.64 -1.35; N -2.60 -2.09 0.01; B -1.53 -2.91 -0.56; Si -0.12 0.94 -3.31; B -0.97 -0.37 3.32; C -0.66 1.08 3.35"}, "hops": [{"top_eV": 1.94, "neighbours_at_the_top_Å": "H 1.81, N 2.19, N 2.20, N 2.21, N 2.22, N 2.27", "next_site_eV": 0.11, "neighbours_there_Å": "H 2.15, N 2.16, N 2.17, N 2.20, N 2.24, N 2.28, Si 2.60", "guest_moves_Å": 0.2, "film's_largest_move_Å": 2.1}, {"top_eV": 5.21, "neighbours_at_the_top_Å": "N 2.07, H 2.10, N 2.12, N 2.22, N 2.34, Si 2.48", "next_site_eV": 1.47, "neighbours_there_Å": "H 1.84, N 2.13, C 2.17, N 2.40, Si 2.52, N 2.54, N 2.64", "guest_moves_Å": 2.1, "film's_largest_move_Å": 2.9, "lesser_sites_passed": 1}, {"top_eV": 3.43, "neighbours_at_the_top_Å": "N 2.10, N 2.31, C 2.32, N 2.56, Si 2.57, N 2.58, N 2.66, Si 2.69, N 2.75", "next_site_eV": 1.35, "neighbours_there_Å": "N 2.14, N 2.29, N 2.35, C 2.35, N 2.54, N 2.59, Si 2.59, Si 2.75, N 2.80", "guest_moves_Å": 1.2, "film's_largest_move_Å": 4.4, "lesser_sites_passed": 4}, {"top_eV": 5.6, "neighbours_at_the_top_Å": "N 1.99, N 2.25, C 2.25, B 2.33, N 2.34, B 2.43, N 2.45, N 2.47", "next_site_eV": 4.12, "neighbours_there_Å": "N 2.13, N 2.19, C 2.23, N 2.31, B 2.35, N 2.43, N 2.51, N 2.80", "guest_moves_Å": 3.2, "film's_largest_move_Å": 1.3}, {"top_eV": 5.44, "top_is": "the highest point of a pull or a band, as no saddle converged", "neighbours_at_the_top_Å": "N 2.00, N 2.32, N 2.35, N 2.38, C 2.50, N 2.70", "next_site_eV": 2.31, "neighbours_there_Å": "N 2.13, N 2.13, N 2.36, C 2.42", "guest_moves_Å": 2.4, "film's_largest_move_Å": 2.1, "lesser_sites_passed": 3}, {"top_eV": 4.54, "neighbours_at_the_top_Å": "N 1.95, N 2.23, N 2.99", "next_site_eV": 4.32, "neighbours_there_Å": "N 2.01, B 2.25, N 2.42, N 2.47, N 3.03", "guest_moves_Å": 2.6, "film's_largest_move_Å": 1.4}], "film's_bonds_changed_at_the_end": {"broken": {"Si–Si": 1, "Si–N": 2, "Si–C": 1, "Si–H": 1}, "made": {"Si–N": 6, "B–N": 1, "B–H": 1}}, "lasting_change_in_the_film_eV": -2.04}}, "cell 2": {"search": "9 paths that a learned potential proposed, 575 pulls (254 of them drawing together atoms of the film that had lost a bond) and 25 bands met 317 sites and 67 converged saddles, in 31,125 force calls, of which the last 7,426 gained little or nothing.", "barrier_eV": {"r²SCAN": 5.79, "r²SCAN+rVV10": 5.76, "PBEsol": 5.52, "HSE06": 5.84, "DD-PBE0": 5.9}, "r²SCAN": {"lowest_site": {"film's_bonds_changed": {"broken": {"Si–N": 3, "B–C": 1, "B–N": 2, "N–H": 1}, "made": {"Si–N": 1, "B–N": 3, "B–H": 1}}, "neighbours_Å": "N 2.06, H 2.09, N 2.10, N 2.20, Si 2.72", "guest's_Bader_charge_e": 2.21, "cell's_moment_μB": 0, "film's_strain_energy_eV": 4.1, "atoms_within_3.6_Å_of_the_guest_xyz": "N 1.63 0.97 0.80; H -0.39 1.82 0.94; N -1.59 0.94 -1.00; N -0.34 -2.05 0.72; B 0.80 1.97 1.25; Si 1.96 0.17 -1.87; B 0.57 -3.10 0.27; Si -2.96 1.36 -0.01; B -1.93 0.28 2.69; N -2.82 0.79 1.63; N 1.81 -1.50 -2.41; N 1.07 -0.37 3.26; N 2.04 -2.79 0.20; H 1.00 -1.71 -2.99; Si -1.42 -2.66 1.96"}, "highest_top": {"distance_from_the_lowest_site_Å": 7.8, "film's_bonds_changed_since_then": {"broken": {"B–N": 1}, "made": {"Si–N": 2, "B–N": 1}}, "neighbours_Å": "N 2.24, B 2.24, N 2.33, N 2.35, N 3.03", "guest's_Bader_charge_e": 1.99, "cell's_moment_μB": 0, "highest_filled_level": {"over_the_film's_valence_edge_eV": 0.6, "share_on_the_guest": 0.31}, "lowest_empty_level": {"over_the_film's_valence_edge_eV": 1.73, "share_on_the_guest": 0.52}, "film's_strain_energy_eV": 4.66, "atoms_within_3.6_Å_of_the_guest_xyz": "N -2.07 -0.02 -0.85; B -0.96 0.20 -2.02; N 1.55 0.76 1.55; N 2.16 -0.77 -0.51; H -2.38 0.84 -0.36; N -0.47 1.63 -1.97; H 2.44 -0.23 -1.34; N 0.34 -2.99 -0.32; H -0.29 -2.82 -1.11; Si 2.87 -0.30 1.16; H -0.79 -1.99 2.46; Si 1.95 -2.53 -0.96"}, "hops": [{"top_eV": 3.26, "neighbours_at_the_top_Å": "H 1.94, N 1.98, N 2.03, Si 2.60", "next_site_eV": 1.3, "neighbours_there_Å": "H 1.92, N 2.07, N 2.12, N 2.39, N 2.48, Si 2.77", "guest_moves_Å": 2.2, "film's_largest_move_Å": 1.4, "lesser_sites_passed": 1}, {"top_eV": 3.76, "neighbours_at_the_top_Å": "H 1.97, N 2.20, N 2.24, N 2.25, N 2.35, N 2.47, N 2.56, B 2.72", "next_site_eV": 1.17, "neighbours_there_Å": "N 2.02, N 2.21, H 2.22, N 2.23, N 2.28, N 2.40", "guest_moves_Å": 0.6, "film's_largest_move_Å": 1.4, "lesser_sites_passed": 2}, {"top_eV": 1.87, "neighbours_at_the_top_Å": "N 1.99, N 2.06, N 2.65, H 2.66, N 2.67, N 2.79, N 2.89, N 3.05", "next_site_eV": 1.15, "neighbours_there_Å": "H 1.98, N 2.03, N 2.05, N 2.41, N 2.50, N 2.60", "guest_moves_Å": 1.7, "film's_largest_move_Å": 0.9, "lesser_sites_passed": 2}, {"top_eV": 4.48, "neighbours_at_the_top_Å": "N 2.12, N 2.12, H 2.16, N 2.16, B 2.29, N 2.57", "next_site_eV": 3.19, "neighbours_there_Å": "N 2.08, N 2.23, B 2.26, N 2.27, N 2.42, N 2.65", "guest_moves_Å": 1.5, "film's_largest_move_Å": 2.8, "lesser_sites_passed": 3}, {"top_eV": 5.79, "neighbours_at_the_top_Å": "N 2.24, B 2.24, N 2.33, N 2.35, N 3.03", "next_site_eV": 3.88, "neighbours_there_Å": "N 2.08, N 2.13, N 2.23, B 2.41, N 2.48", "guest_moves_Å": 4.4, "film's_largest_move_Å": 1.7, "lesser_sites_passed": 5}, {"top_eV": 4.56, "neighbours_at_the_top_Å": "N 2.16, N 2.22, N 2.42, N 2.60, N 2.98", "next_site_eV": 4.64, "neighbours_there_Å": "N 2.08, N 2.29, N 2.39, N 2.71", "guest_moves_Å": 1.7, "film's_largest_move_Å": 0.9, "lesser_sites_passed": 1}], "film's_bonds_changed_at_the_end": {"made": {"Si–N": 3}}, "lasting_change_in_the_film_eV": -0.01}}, "cell 3": {"search": "4 paths that a learned potential proposed, 805 pulls (321 of them drawing together atoms of the film that had lost a bond) and 18 bands met 301 sites and 43 converged saddles, in 31,669 force calls, of which the last 7,538 gained little or nothing.", "barrier_eV": {"r²SCAN": 4.54, "r²SCAN+rVV10": 4.6, "PBEsol": 3.87, "HSE06": 4.19, "DD-PBE0": 4.23}, "r²SCAN": {"lowest_site": {"film's_bonds_changed": {"broken": {"Si–N": 4, "B–C": 1, "B–N": 2}, "made": {"Si–B": 2, "Si–N": 1, "B–N": 1}}, "neighbours_Å": "N 2.02, N 2.02, N 2.02, N 2.35, N 2.56", "guest's_Bader_charge_e": 2.43, "cell's_moment_μB": 0, "film's_strain_energy_eV": 7.29, "atoms_within_3.6_Å_of_the_guest_xyz": "N -1.26 -1.54 0.37; N 1.22 -0.92 1.33; N -0.22 1.70 1.07; N -0.07 0.10 -2.34; N -2.12 0.84 -1.16; B -0.34 2.69 0.02; H -2.76 0.37 -0.51; N 0.76 2.58 -1.03; Si -1.17 -2.48 -1.07; B 1.63 -2.26 0.97; B -0.17 1.85 2.50; Si -1.85 -0.17 -2.56; Si 0.54 1.77 -2.60; Si 1.22 -1.17 -2.71; B -1.98 -2.22 1.39; Si 1.50 -0.46 2.94; C 0.43 -2.67 -1.97; N 0.76 1.06 3.27; N -2.33 -1.74 -2.11"}, "highest_top": {"distance_from_the_lowest_site_Å": 5.7, "film's_bonds_changed_since_then": {"broken": {"Si–N": 2, "Si–B": 1}, "made": {"Si–N": 2, "B–C": 1, "B–N": 1}}, "neighbours_Å": "N 1.94, N 2.08, N 2.17, Si 2.39, N 2.58", "guest's_Bader_charge_e": 2.14, "cell's_moment_μB": 0, "film's_strain_energy_eV": 9.51, "atoms_within_3.6_Å_of_the_guest_xyz": "N -1.45 0.74 -1.05; N -0.43 -1.90 -0.72; N 0.22 -1.07 1.88; Si 1.37 -0.44 -1.91; N 2.27 1.19 0.27; H 0.71 -1.92 1.60; B -2.61 0.04 -0.42; H 0.26 -2.60 -0.48; N 2.33 -1.35 -0.68; B 1.19 -0.20 2.56; H 2.23 1.70 1.14; Si 2.98 -0.41 0.63; N -2.95 0.53 0.90; Si -1.76 1.18 -2.65; B -0.83 -1.49 2.97; N 2.57 -0.48 2.26; N -3.01 -1.28 -1.12; Si -1.88 -2.59 -1.33; Si -2.34 0.99 2.41"}, "hops": [{"top_eV": 2.85, "neighbours_at_the_top_Å": "N 1.97, N 2.35, N 2.37, B 2.49, N 2.51, N 2.92", "next_site_eV": 1.96, "neighbours_there_Å": "N 2.05, N 2.24, N 2.36, N 2.44, C 2.46, N 2.88, N 2.94", "guest_moves_Å": 2.7, "film's_largest_move_Å": 0.9, "lesser_sites_passed": 1}, {"top_eV": 2.93, "top_is": "the highest point of a pull or a band, as no saddle converged", "neighbours_at_the_top_Å": "N 2.09, N 2.22, N 2.38, N 2.38, C 2.44, N 2.85, N 2.86", "next_site_eV": 0.84, "neighbours_there_Å": "N 2.23, B 2.36, N 2.41, N 2.47, N 2.51, N 2.52, C 2.52", "guest_moves_Å": 0.6, "film's_largest_move_Å": 1.1, "lesser_sites_passed": 1}, {"top_eV": 3.42, "neighbours_at_the_top_Å": "N 2.02, C 2.25, N 2.39, N 2.42, N 2.42, N 2.53, N 2.74, N 2.85", "next_site_eV": 2.09, "neighbours_there_Å": "N 1.98, N 2.06, N 2.09, C 2.33, H 2.48, N 2.50, N 2.75", "guest_moves_Å": 3.6, "film's_largest_move_Å": 2.9, "lesser_sites_passed": 5}, {"top_eV": 4.54, "neighbours_at_the_top_Å": "N 1.94, N 2.08, N 2.17, Si 2.39, N 2.58", "next_site_eV": 2.6, "neighbours_there_Å": "B 2.16, N 2.24, N 2.28, N 2.34, N 2.34, N 2.71", "guest_moves_Å": 2.7, "film's_largest_move_Å": 2.9, "lesser_sites_passed": 1}, {"top_eV": 4.4, "top_is": "the highest point of a pull or a band, as no saddle converged", "neighbours_at_the_top_Å": "N 1.77, H 2.17, N 2.21, N 2.29, N 2.36", "next_site_eV": 1.38, "neighbours_there_Å": "N 1.88, N 2.10, N 2.27, N 2.27, N 2.37", "guest_moves_Å": 1.7, "film's_largest_move_Å": 2.2, "lesser_sites_passed": 1}, {"top_eV": 4.39, "neighbours_at_the_top_Å": "N 1.82, N 2.19, N 2.33, H 2.63, N 2.69", "next_site_eV": 4.02, "neighbours_there_Å": "N 1.83, N 2.15, N 2.25, N 2.68", "guest_moves_Å": 1.7, "film's_largest_move_Å": 1.6}], "film's_bonds_changed_at_the_end": {"broken": {"Si–B": 1, "B–N": 2}, "made": {"Si–N": 3, "B–N": 2}}, "lasting_change_in_the_film_eV": -1.32}}}, "doubts": ["Some of these results are doubtful; see the notes after them."], "notes_on_the_results": {"doubts": ["At the lowest site in cell 1, the guest binds to or undoes a flaw of the cell's own (C with 3 bonds, N with 4 bonds, Si with 3 bonds, Si with 5 bonds), which may hold some of the charge, and may be rarer in a real film.", "At the lowest site in cell 2, the guest binds to or undoes a flaw of the cell's own (N with 2 bonds), which may hold some of the charge, and may be rarer in a real film.", "At the lowest site in cell 3, the guest binds to or undoes a flaw of the cell's own (B with 4 bonds, N with 4 bonds), which may hold some of the charge, and may be rarer in a real film."]}, "run_times": ["further relaxations at one charge, in r²SCAN at the searches' cutoff, in our DFT code, 3 runs (125 atoms): 78 to 112 s each on one H100.", "a stretch of the search for hops, in r²SCAN at the searches' cutoff, in our DFT code, 8 runs (125 atoms): 391 to 3,622 s each on one H100.", "searches for saddles and their ends with a learned potential, and not DFT, 6 runs (125 atoms): 446 to 792 s each on one shared H100.", "saddles from proposed paths, in r²SCAN at the searches' cutoff, in our DFT code, 3 runs (125 atoms): 146 to 455 s each on one H100.", "bands that could complete a lower chain, in r²SCAN at the searches' cutoff, in our DFT code, 3 runs (125 atoms): 49 to 110 s each on one H100.", "single points in r²SCAN, with the search for lower states, in our DFT code, 12 runs (124 to 125 atoms): 138 to 953 s each on 8 vCPUs (AMD EPYC 9755).", "single points in r²SCAN, then r²SCAN+rVV10, then PBEsol, with the search for lower states, in our DFT code, 8 runs (125 atoms): 164 to 479 s each on 8 vCPUs (AMD EPYC 9755).", "single points in HSE06, then DD-PBE0, with the search for lower states, in our DFT code, 8 runs (125 atoms): 28 to 48 s each on one H100.", "relaxations of the film with the guest taken out, in r²SCAN at the searches' cutoff, in our DFT code, 3 runs (124 atoms): 533 to 724 s each on 4 vCPUs (AMD EPYC 9755)."]}